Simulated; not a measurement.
{"formula": "NiIr3Ge4", "space_group": "Pm", "property": "plasma frequency and Fermi velocity", "method": {"name": "r²SCAN", "program": "The DFT code and BoltzTraP2 26.3.1", "known_error": "In our tests on 28 metals, its plasma frequencies missed the measured ones by 13% in the median and were mostly too high, most of all in the magnets Fe and FeSn, at 1.7 and 2.6 times the measured."}, "notes": ["BoltzTraP2 interpolated the bands from 473 irreducible k-points. The sums over the Fermi surface are at 300 K, without spin–orbit coupling. The plasma frequency is Drude's, unscreened. All electrons are taken to have one mean free path λ, which isn't calculated. Correlations that make electrons heavier are left out."], "values": {"plasma_frequency_eV": 3.7, "rms_fermi_velocity_1e5_m_per_s": 5.18, "resistivity_times_mean_free_path_1e-16_ohm_m2": 20.3, "lowest_plasma_frequency_eV": 1.97, "highest_plasma_frequency_eV": 5.42, "resistivity_times_mean_free_path_along_best_axis_1e-16_ohm_m2": 10.3, "resistivity_times_mean_free_path_along_worst_axis_1e-16_ohm_m2": 55.8}, "structure": {"cell": {"a": 5.487, "b": 3.543, "c": 6.219, "beta": 90.16}, "sites": [["Ni", "1a", 0, 0, 0], ["Ir", "1a", 0.5, 0, 0.0883], ["Ir", "1b", 0.4977, 0.5, 0.4932], ["Ir", "1b", 0.9956, 0.5, 0.5896], ["Ge", "1a", 0.1906, 0, 0.3701], ["Ge", "1a", 0.69, 0, 0.7197], ["Ge", "1b", 0.3074, 0.5, 0.8713], ["Ge", "1b", 0.8101, 0.5, 0.2075]], "relaxed_in": "r²SCAN", "starting_structure": "a calculated one from the Open Quantum Materials Database"}, "ground_state": {"method": "r²SCAN", "program": "dft", "energy_above_hull_meV_per_atom": 0, "magnetic_order": "none"}, "notes_on_the_results": {"notes": ["The plasma frequency is 5.42 eV along b, 2.78 at 2° from c and 1.97 at 2° from the normal to the bc plane, with a root mean square of 3.70. On their own k-mesh, these sums have 0.29 states per eV and atom at the Fermi level.", "The resistivity times λ is 10.3 × 10⁻¹⁶ Ω m² along b, 31.0 along c and 55.8 along a, with a harmonic mean of 20.3."]}, "run_times": {"this_property": ["r²SCAN single point with band energies, 3 runs (8 atoms, 360 k-points): from 15 s (bands at 171 k-points) to 18 s (bands at 473 k-points) on 16 vCPUs (AMD EPYC), summing to 50 s.", "BoltzTraP2, band interpolation and Boltzmann transport, 2 runs (8 atoms, 4 bands): 4 s (171 irreducible k-points) and 5 s (473 irreducible k-points) on 4 vCPUs (AMD EPYC).", "Together these used 14 vCPU-minutes."]}}